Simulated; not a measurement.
{"formula": "Ca2Zn10Al", "space_group": "Pnnm", "property": "plasma frequency and Fermi velocity", "method": {"name": "r²SCAN", "program": "The DFT code and BoltzTraP2 26.3.1", "known_error": "In our tests on 28 metals, its plasma frequencies missed the measured ones by 13% in the median and were mostly too high, most of all in the magnets Fe and FeSn, at 1.7 and 2.6 times the measured."}, "notes": ["BoltzTraP2 interpolated the bands from 1428 irreducible k-points. The sums over the Fermi surface are at 300 K, without spin–orbit coupling. The plasma frequency is Drude's, unscreened. All electrons are taken to have one mean free path λ, which isn't calculated. Correlations that make electrons heavier are left out."], "values": {"plasma_frequency_eV": 3.96, "rms_fermi_velocity_1e5_m_per_s": 6.55, "resistivity_times_mean_free_path_1e-16_ohm_m2": 21.7, "lowest_plasma_frequency_eV": 3.7, "highest_plasma_frequency_eV": 4.23, "resistivity_times_mean_free_path_along_best_axis_1e-16_ohm_m2": 19.7, "resistivity_times_mean_free_path_along_worst_axis_1e-16_ohm_m2": 25.1}, "structure": {"cell": {"a": 7.128, "b": 12.164, "c": 5.315}, "sites": [["Ca", "4g", 0.2386, 0.3998, 0], ["Zn", "4g", 0.113, 0.7886, 0], ["Zn", "4g", 0.3386, 1.0008, 0], ["Zn", "4g", 0.4969, 0.1932, 0], ["Zn", "8h", 0.1812, 0.1526, 0.26], ["Al", "2a", 0, 0, 0]], "relaxed_in": "r²SCAN", "starting_structure": "a calculated one from the Alexandria database"}, "ground_state": {"method": "r²SCAN", "program": "dft", "energy_above_hull_meV_per_atom": 60, "magnetic_order": "none"}, "notes_on_the_results": {"notes": ["The plasma frequency is 4.23 eV along c, 3.91 along a and 3.70 along b, with a root mean square of 3.96. On their own k-mesh, these sums have 0.25 states per eV and atom at the Fermi level.", "The resistivity times λ is 19.7 × 10⁻¹⁶ Ω m² along c, 21.1 along a and 25.1 along b, with a harmonic mean of 21.7."]}, "run_times": {"this_property": ["r²SCAN single point with band energies, 9 runs (26 atoms, 108 k-points): from 17 s (bands at 90 k-points) to 4.3 min (bands at 1,428 k-points) on 16 vCPUs, summing to 16 min.", "BoltzTraP2, band interpolation and Boltzmann transport, 5 runs (26 atoms, 7 bands): from 5 s (230 irreducible k-points) to 14 s (1,428 irreducible k-points) on 4 vCPUs (Intel Xeon), summing to 40 s.", "Together these used 4.3 vCPU-hours."]}}